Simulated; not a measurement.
{"formula": "MoC", "space_group": "P6_3/mmc", "property": "the elastic constants, and the bulk, shear and Young's moduli", "method": {"name": "small strains, starting from the crystal as relaxed in r²SCAN+rVV10", "program": "our DFT code", "run_in": "r²SCAN+rVV10", "as_run": ["Our DFT code strained the relaxed crystal, in r²SCAN+rVV10."], "in_general": "The cell is strained slightly along each independent direction, its atoms are relaxed, and the elastic constants are read from the stresses, in the ground state's own method and magnetic order. The moduli are Hill's means for a dense polycrystal at 0 K. They say how a perfect crystal gives at first, and nothing of when it yields or breaks. Our DFT code, VASP or ABINIT gives the forces and stresses, and our own scripts fit the constants to them. Outside our DFT code they also relax the atoms, and they correct VASP's stress for its cutoff."}, "notes": ["Our DFT code strained the relaxed crystal, in r²SCAN+rVV10."], "structure": {"cell": {"a": 3.01, "c": 10.605}, "sites": [["Mo", "4f", "1/3", "2/3", 0.6198], ["C", "2a", 0, 0, 0], ["C", "2c", "1/3", "2/3", 0.25]], "relaxed_in": "r²SCAN+rVV10", "starting_structure": "a calculated one from the Materials Project"}, "values": {"bulk_modulus_in_GPa": 354, "shear_modulus_in_GPa": 141, "Young's_modulus_in_GPa": 373}, "notes_on_the_results": {"notes": ["Elastic constants in GPa (atoms relaxed under strains of about 2%, x along a and y in the plane of a and b): C₁₁ = 544, C₁₂ = 164, C₁₃ = 326, C₃₃ = 498, C₄₄ = 157.", "A polycrystal, by Hill's mean: bulk modulus 354 GPa, shear modulus 141 GPa, Young's modulus 373 GPa, Poisson's ratio 0.32."]}, "run_times": {"this_calculation": ["Our DFT code, r²SCAN+rVV10 relaxation in a fixed cell for the elastic constants, 4 runs (8 atoms, 3,388 k-points): from 16 s (3 steps) to 79 s (8 steps) on 16 vCPUs, summing to 3.0 min."]}}